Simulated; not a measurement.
{"title": "A matched pair for the selective deposition of HfO₂: HfCl₄, with SiMe₃(NMe₂) as the inhibitor, on Cu(111) and on crystalline HfO₂", "precursor": "HfCl₄ [hafnium tetrachloride]", "inhibitor": "SiMe₃(NMe₂) [(dimethylamino)trimethylsilane]", "series": ["Selective deposition: HfCl₄ [hafnium tetrachloride], after SiMe₃(NMe₂) [(dimethylamino)trimethylsilane], on two surfaces. The first is bare Cu(111), and the second is each member in turn"], "method": "Plane-wave PAW DFT, on periodic slabs. Learned potentials quenched any glass and proposed the poses and paths, and r²SCAN+rVV10 refined the lowest, so it gives the structures, bond lengths and charges. The other functionals' energies are single points on those structures, with hybrids only where the slab has a gap. A lower pose or path may exist, and only a few sorts of first reaction were searched. On a layer those were up to three sorts at what is left of the surface, and one attack on the inhibitor.", "known_errors": "Such calculations failed our test of whether they predict a measured selectivity. A kinetic rule, which we fixed beforehand, turned their energies into a call of growth on one surface, on the other, or with no selectivity. It was right for 22 of 50 published cases (44%), where always saying “no selectivity” is right for 25. Of the 25 selective cases it got 6 and had 3 backwards, and it called 9 of the other 25 selective. Where all the functionals agreed it was right for 19 of 38. On 24 further cases it got 11, as does that same guess. This tests the slabs, the energies and that rule together, and says nothing of any one energy's accuracy. The simpler comparisons of rates that are given here weren't tested themselves, and neither they nor the methods' agreement should be read as a forecast of whether or where a film grows. Each surface is one small, ideal patch, which is taken to stay as it is. A rate is that of the most reactive site that was found, however scarce, so a face with few such sites can seem as reactive as one with many. Steps, grain boundaries, dirt, later reactions, the precursor's decomposition in the gas and the growth of nuclei are left out, so a ratio of first steps' rates isn't a film's selectivity. This method's transition states missed our check against measurements: r²SCAN+rVV10 put 18 of 19, mostly of small molecules on silicon and metals, lower against the gas than experiments do, and was off by 0.38 eV on average (76% of their mean size, or 3.7 decades in a rate at 250 °C), and rev-vdW-DF2 by 0.30 eV (59%). A second check judged r²SCAN+rVV10's mean errors by pass marks that we fixed beforehand. Its measurements are mostly of small molecules, and its desorptions mostly of weakly bound ones, near 200 K. The 55 free-energy barriers to desorption from metals were 22% off, mostly too high, which passes, but is no better than guessing one value for all (rev-vdW-DF2 was 30% off, mostly too low, and misses). Without Au and Ag r²SCAN+rVV10's error is 32%, which would miss. The 31 on bare oxides and graphite were 18% off, which passes (rev-vdW-DF2 was 29% off, and misses). The 20 prefactors of desorption were 1.5 decades off, mostly too high, which only just passes, but is no better than guessing one value for all. The 16 free-energy barriers to a first reaction on metals were 26% off, mostly too low, which misses (rev-vdW-DF2 was 26% off, mostly too low, and misses). The 14 free-energy barriers to a layer's decomposition on metals were 51% off, mostly too high, which misses, and is no better than guessing one value for all (rev-vdW-DF2 was 50% off, and misses). The worst was four times too high, in a perfect layer that left its fragments no free site, and 3 more layers gave no value. The 10 chances that a precursor reacts at a collision were 4.2 decades off, too high in 8, which misses, and is no better than guessing one value for all (rev-vdW-DF2 was 4.0 decades off, too high in 8, and misses). About half of those references are our estimates from the dose that saturates a face, whereas the calculation is for its best site. The 12 chances that H₂ or CH₄ reacts at a collision with a metal were 1.6 decades off, too high in 12, which passes (rev-vdW-DF2 was 1.0 decades off, too high in 10, and passes). The 43 full layers' densities were 27% off, which misses. On metals the outcome was right for 42 of 43 molecules that react on heating, and 18 of 27 that leave whole, which misses. Another 5 of its slowest cases hadn't ended. No rate was checked for a precursor of Mo, Ru or Hf, on a native oxide, or for any precursor on a layer.", "definitions": "Energies are electronic ones, in eV, with no zero-point term. A binding energy, a top and a reaction energy count from the surface and the molecule apart, and are negative where they lie lower. A reaction's top is its highest saddle, or what stands in for one, and its products may lie higher still. Its barrier is that top above the whole molecule's bound state, as it's given. No barrier was searched between that state and the gas or a path's start, so the desorption barrier is taken as the binding's size. A reaction's values are those of the site where its path was followed, and its product may lie lower at another. A table of the fastest reaction's rates takes each method's own fastest at each temperature. But on a layer each reaction's way in from the gas was followed too, and gives the top where it's the harder step. A layer's loss counts from the intact layer, with any co-reactant apart. It's that of one of the better-held molecules, so a weaker one may go sooner, and the last ones later. A method that has no value for it is given r²SCAN+rVV10's in the fates. Those and the uptakes are a freshly dosed layer's, before any co-reactant. A star marks what is bound to the surface, and ·H a molecule or ligand that has taken up a hydrogen.", "rates": {"about": "Rates are by transition-state theory, from each named method's energies on r²SCAN+rVV10's structures, with a value for each temperature. The spread is the range of the methods' logarithms. rev-vdW-DF2 and optB88-vdW are close kin, so their agreement shows little. Gases are ideal, with their translation, rigid rotation, symmetry number and spin. Calculated vibrations are r²SCAN+rVV10's harmonic ones, of the whole molecule and of the surface's light atoms that it engages. A small imaginary one counts as real, and any under 50 cm⁻¹ is raised to that. Estimated vibrations come from a rule of ours, which turns a gas's rigid motions into soft vibrations and is fitted to calculated ones, so their prefactors are only typical ones. On 919 calculated states, most of them outside that fit, it misses the free energy's thermal part by 12% on average (about 13-fold in a rate at 280 °C), and by far more with bulky ligands, so it's shifted to match a like calculated state where there is one. Every site is taken to cover 0.2 nm², to match the calculated one, to ignore its neighbours and to trap each molecule that strikes it while it's empty. Desorption follows from that by detailed balance. “At once” marks a constant over kT/h, about 10¹³ s⁻¹, where this theory fails and no spread is given. A reaction's rate is how fast an unreacted site is converted for good, if that were its only reaction. A product can fall back until its by-product leaves, or until a further step uses it up, which is assumed to take a second. Only the time that a site spends unreacted is counted, so a rate can exceed that step's. A layer's group that leaves as a molecule counts as lost only once it's in the gas. An H atom that splits off an arriving molecule on a metal is assumed not to return. The rate includes the wait for a molecule, so it can't exceed the collisions, and methods that all reach that limit may still differ on the barrier. Tunnelling, other conformers and a weakly bound molecule's free gliding are left out, so the spread isn't the whole error. These are single steps on an ideal face, and not rates of growth.", "celsius": [150, 250, 350], "pressures_Pa": {"precursor": 10, "inhibitor": 100}}, "surfaces": {"Cu(111)": {"is": "bare Cu(111)", "work_function_eV": {"r²SCAN+rVV10": 4.93}}, "crystalline HfO₂": {"is": "hydroxylated monoclinic HfO₂(-111), with 2.3 terminal OH and 2.3 bridging OH per nm²", "note": "A terminal OH can lean over to bridge two Hf at almost no change of energy, so an adsorbate can move it. On the like face of ZrO₂ every OH is bridging.", "slab's_band_edges_from_the_vacuum_eV": {"r²SCAN+rVV10": {"highest_filled": -7.01, "lowest_empty": -2.15}, "HSE06-D3(BJ)": {"highest_filled": -7.74, "lowest_empty": -1.76}}}}, "precursor_on_the_clean_surfaces": {"Cu(111)": {"cell": "0.88 nm², 64 atoms before the gas, 4×4 k-points and 510 eV", "whole_molecule": {"held_by": "4 bonds between its Hf and the face's Cu and 3 bonds between its Cl and the face's Cu", "shortest_distances_Å": {"its Hf to the face's Cu": 2.51, "its Cl to the face's Cu": 2.43}, "its_most_stretched_bond": "Hf–Cl, by 8%", "bader_charge_of_the_bound_molecule_e": -0.3, "binding_energy_eV": {"r²SCAN+rVV10": -1.24, "rev-vdW-DF2": -0.72, "optB88-vdW": -0.78, "spread": "0.52 eV (42%)"}, "vibrations": "calculated", "desorption": {"log10_prefactor_per_second_at_250_C": 16.5, "log10_rate_constant_per_second": {"r²SCAN+rVV10": [3.0, 5.6, 7.4], "rev-vdW-DF2": [9.2, 10.6, 11.6], "optB88-vdW": [8.5, 10.1, 11.1], "spread": [6.2, 5.0, 4.2]}}}, "fastest_reaction_by_r²SCAN+rVV10_at_250_C": {"equation": "HfCl₄ → HfCl₃* + Cl*", "doubts": ["Some of these results are doubtful; see the notes after them."], "sort": "scission of its Hf–Cl bond", "lengths_at_its_top_Å": {"Hf–Cl, parting": 2.95}, "bader_charge_of_the_gas's_atoms_at_its_end_e": -0.21, "reaction_energy_eV": {"r²SCAN+rVV10": -1.19, "rev-vdW-DF2": -0.71, "optB88-vdW": -0.77, "spread": "0.48 eV (40%)"}, "vibrations": "calculated", "log10_prefactor_per_second_at_250_C": 12.8, "notes_on_the_results": {"doubts": ["By r²SCAN+rVV10 at 250 °C its product mostly falls back, so its rate rests on the assumed further step, and would be higher if that is quicker, as when its parts move apart on the metal or one of them desorbs."]}}}, "crystalline HfO₂": {"cell": "1.31 nm², 126 atoms before the gas, 1×1 k-points and 540 eV", "whole_molecule": {"held_by": "2 bonds between its Hf and the face's O, 2 bonds between its Cl and the face's Hf and 1 hydrogen bond between its Cl and the face's H", "shortest_distances_Å": {"its Hf to the face's O": 2.08, "its Cl to the face's Hf": 2.58, "its Cl to the face's H": 2.01}, "its_most_stretched_bond": "Hf–Cl, by 11%", "bader_charge_of_the_bound_molecule_e": -0.1, "binding_energy_eV": {"r²SCAN+rVV10": -3.03, "rev-vdW-DF2": -2.48, "optB88-vdW": -2.67, "HSE06-D3(BJ)": -3.24, "ωB97M-V": -3.2, "spread": "0.76 eV (25%)"}, "vibrations": "calculated", "desorption": {"log10_prefactor_per_second_at_250_C": 17.7, "log10_rate_constant_per_second": {"r²SCAN+rVV10": [-17.1, -10.5, -6.0], "rev-vdW-DF2": [-10.5, -5.1, -1.5], "optB88-vdW": [-12.8, -7.0, -3.0], "HSE06-D3(BJ)": [-19.6, -12.4, -7.6], "ωB97M-V": [-19.1, -12.0, -7.3], "spread": [9.1, 7.3, 6.1]}}}, "fastest_reaction_by_r²SCAN+rVV10_at_250_C": {"equation": "O–H* + HfCl₄ → O–HfCl₃* + HCl", "doubts": ["Some of these results are doubtful; see the notes after them."], "sort": "exchange of its Cl with the face's O–H", "lengths_at_its_top_Å": {"O–H, parting": 2.57, "H–Cl, forming": 1.3, "Hf–O, forming": 1.88}, "reaction_energy_with_the_by_product_in_the_gas_eV": {"r²SCAN+rVV10": -1.77, "rev-vdW-DF2": -1.37, "optB88-vdW": -1.5, "HSE06-D3(BJ)": -1.95, "ωB97M-V": -1.88, "spread": "0.58 eV (33%)"}, "desorption_barrier_of_the_by_product_eV": {"r²SCAN+rVV10": 0.72, "rev-vdW-DF2": 0.61, "optB88-vdW": 0.68, "HSE06-D3(BJ)": 0.72, "ωB97M-V": 0.7, "spread": "0.11 eV (15%)"}, "vibrations": "calculated and estimated", "log10_prefactor_per_second_at_250_C": 12.4, "notes_on_the_results": {"doubts": ["Its saddle is very loose, or another motion's."]}}, "other_reactions": [{"equation": "HfCl₄ → HfCl₃* + Cl*", "r²SCAN+rVV10": {"reaction_energy_eV": -2.97}, "notes_on_the_results": {"doubts": ["At 250 °C its product mostly falls back."]}}]}}, "inhibitor_on_the_clean_surfaces": {"Cu(111)": {"cell": "0.88 nm², 64 atoms before the gas, 4×4 k-points and 510 eV", "whole_molecule": {"held_by": "no bond or hydrogen bond, going by distances", "shortest_distances_Å": {"its N to the face's Cu": 2.36}, "its_most_stretched_bond": "Si–N, by 4%", "bader_charge_of_the_bound_molecule_e": 0.0, "binding_energy_eV": {"r²SCAN+rVV10": -0.93, "rev-vdW-DF2": -0.66, "optB88-vdW": -0.81, "spread": "0.27 eV (29%)"}, "vibrations": "calculated", "desorption": {"log10_prefactor_per_second_at_250_C": 18.0, "log10_rate_constant_per_second": {"r²SCAN+rVV10": [7.8, 9.7, 11.0], "rev-vdW-DF2": [11.0, 12.4, "at once"], "optB88-vdW": [9.2, 10.9, 12.0], "spread": [3.2, 2.7, null]}}}, "fastest_reaction_by_r²SCAN+rVV10_at_250_C": {"equation": "SiMe₃(NMe₂) → C₅H₁₄NSi* + H*, by C–H scission", "doubts": ["Some of these results are doubtful; see the notes after them."], "sort": "scission of one of its C–H bonds", "lengths_at_its_top_Å": {"C–H, parting": 2.1}, "bader_charge_of_the_gas's_atoms_at_its_end_e": -0.26, "reaction_energy_eV": {"r²SCAN+rVV10": -0.37, "rev-vdW-DF2": -0.09, "optB88-vdW": -0.17, "spread": "0.28 eV (76%)"}, "vibrations": "calculated", "log10_prefactor_per_second_at_250_C": 13.2, "notes_on_the_results": {"doubts": ["By r²SCAN+rVV10 at 250 °C its H could return within a second, so its rate holds only if that H is carried off."]}}, "other_reactions": [{"equation": "SiMe₃(NMe₂) → SiMe₃* + NMe₂*", "r²SCAN+rVV10": {"reaction_energy_eV": -0.45}}]}, "crystalline HfO₂": {"cell": "1.31 nm², 126 atoms before the gas, 1×1 k-points and 540 eV", "whole_molecule": {"held_by": "1 bond between its N and the face's Hf", "shortest_distances_Å": {"its N to the face's Hf": 2.52}, "its_most_stretched_bond": "Si–N, by 6%", "bader_charge_of_the_bound_molecule_e": 0.07, "binding_energy_eV": {"r²SCAN+rVV10": -1.25, "rev-vdW-DF2": -0.98, "optB88-vdW": -1.22, "HSE06-D3(BJ)": -1.32, "ωB97M-V": -1.33, "spread": "0.35 eV (28%)"}, "vibrations": "calculated", "desorption": {"log10_prefactor_per_second_at_250_C": 19.9, "log10_rate_constant_per_second": {"r²SCAN+rVV10": [6.7, 9.2, 10.9], "rev-vdW-DF2": [9.9, 11.8, 13.1], "optB88-vdW": [7.1, 9.6, 11.2], "HSE06-D3(BJ)": [5.8, 8.5, 10.3], "ωB97M-V": [5.7, 8.5, 10.3], "spread": [4.2, 3.3, 2.8]}}}, "fastest_reaction_by_r²SCAN+rVV10_at_250_C": {"equation": "O–H* + SiMe₃(NMe₂) → O–SiMe₃* + HNMe₂", "sort": "exchange of its NMe₂ with the face's O–H", "lengths_at_its_top_Å": {"O–H, parting": 2.32, "H–N, forming": 1.02, "Si–O, forming": 1.76}, "reaction_energy_with_the_by_product_in_the_gas_eV": {"r²SCAN+rVV10": -1.08, "rev-vdW-DF2": -0.94, "optB88-vdW": -1.09, "HSE06-D3(BJ)": -1.24, "ωB97M-V": -1.12, "spread": "0.30 eV (28%)"}, "desorption_barrier_of_the_by_product_eV": {"r²SCAN+rVV10": 0.8, "rev-vdW-DF2": 0.57, "optB88-vdW": 0.72, "HSE06-D3(BJ)": 0.77, "ωB97M-V": 0.89, "spread": "0.32 eV (40%)"}, "vibrations": "calculated", "log10_prefactor_per_second_at_250_C": 12.7}, "other_reactions": [{"equation": "SiMe₃(NMe₂) → SiMe₃* + NMe₂*, with further changes of bonds", "r²SCAN+rVV10": {"reaction_energy_eV": -2.6}, "notes_on_the_results": {"doubts": ["Bonds other than its own changed too, and the energies include that.", "A path with a saddle 0.20 eV lower was passed over, for its poorer product or its other stages."]}}]}}, "inhibitor_layers": {"Cu(111)": {"form": "a layer of SiC₅H₁₄N from SiMe₃(NMe₂), held by C–Cu bonds (SiMe₃(NMe₂) → SiC₅H₁₄N* + ½ H₂)", "height_Å": 6.2, "bonds_to_the_face": {"C–Cu": {"for_each_molecule": 1.5, "mean_Å": 2.17}, "N–Cu": {"for_each_molecule": 0.2, "mean_Å": 2.19}}, "share_of_the_face_hidden_from_above": 0.98, "widest_opening_from_above_Å": 0.5, "widest_opening_with_one_missing_Å": 5.2, "energy_of_adding_the_first_eV": {"r²SCAN+rVV10": -0.1, "rev-vdW-DF2": 0.21, "optB88-vdW": 0.15, "spread": "0.31 eV (310%)"}, "notes_on_the_results": {"doubts": ["By r²SCAN+rVV10 this form wouldn't be taken up in 100 s at 100 Pa and then stay for a second, between 100 and 300 °C, so the layer may not form.", "At 200 °C, with the inhibitor at 100 Pa and what it gives off at 0.1 Pa, this layer's free energy is about 2.2 eV a cell above that of the clean face, by r²SCAN+rVV10 and a lone molecule's thermal terms. So it would fill only with more of the inhibitor, or less of that gas."]}}, "crystalline HfO₂": {"form": "a layer of SiC₃H₉ from SiMe₃(NMe₂), held by Si–O bonds, in place of some of the face's H (SiMe₃(NMe₂) + H* → SiC₃H₉* + C₂H₇N)", "molecules_in_the_cell": 4, "molecules_per_nm2": 3.1, "height_Å": 3.8, "bonds_to_the_face": {"Si–O": {"for_each_molecule": 1.0, "mean_Å": 1.64}}, "share_of_the_face_hidden_from_above": 0.91, "widest_opening_from_above_Å": 1.7, "widest_opening_with_one_missing_Å": 3.2, "face's_protons_left_in_the_cell": {"O–H": 2}, "energy_of_adding_the_first_eV": {"r²SCAN+rVV10": -1.08, "rev-vdW-DF2": -0.91, "optB88-vdW": -1.05, "HSE06-D3(BJ)": -1.2, "ωB97M-V": -1.12, "spread": "0.29 eV (27%)"}, "loss_by_heat": {"equation": "C₃H₉OSi* + H* → C₃H₁₀OSi", "doubts": ["Some of these results are doubtful; see the notes after them."], "note": "In r²SCAN+rVV10 its top is crossed far faster than this, and the rate is set by the escape of what leaves.", "reaction_energy_with_the_by_product_adsorbed_eV": {"r²SCAN+rVV10": 0.65, "rev-vdW-DF2": 0.58, "optB88-vdW": 0.59, "HSE06-D3(BJ)": 0.71, "ωB97M-V": 0.69, "spread": "0.13 eV (20%)"}, "reaction_energy_with_the_by_product_in_the_gas_eV": {"r²SCAN+rVV10": 1.95, "rev-vdW-DF2": 1.66, "optB88-vdW": 1.95, "HSE06-D3(BJ)": 2.09, "ωB97M-V": 2.09, "spread": "0.43 eV (22%)"}, "vibrations": "calculated", "log10_rate_per_molecule_per_second": {"r²SCAN+rVV10": [-2.9, 1.3, 4.1], "rev-vdW-DF2": [0.5, 4.1, 6.4], "optB88-vdW": [-2.9, 1.3, 4.1], "HSE06-D3(BJ)": [-4.6, -0.1, 3.0], "ωB97M-V": [-4.6, -0.1, 3.0], "spread": [5.1, 4.2, 3.4]}, "notes_on_the_results": {"doubts": ["A path with a saddle 0.14 eV lower was passed over, for its poorer product or its other stages.", "The step C₃H₉OSi* + H* → C₃H₁₀OSi uses up a cell's 2 remaining acidic H, so by itself it can take at most 2 of its 4 molecules, and only thins the layer.", "The layer is crowded, in that its weakest molecule gains 0.4 eV less than a lone one in r²SCAN+rVV10. Any one molecule's loss can relieve that, so a fast loss may only thin the layer."]}}}}, "precursor_on_a_full_layer": {"Cu(111)": "It wasn't calculated, since this layer isn't shown to stay at any of these temperatures, by any of the methods.", "crystalline HfO₂": {"note": "These take the layer as given, though r²SCAN+rVV10 doesn't show it to stay at 250 or 350 °C.", "cell": "1.31 nm², with 174 atoms in the slab and its layer, 1×1 k-points and a cutoff of 540 eV", "not_searched": ["The clean face's reaction HfCl₄ → HfCl₃* + Cl* wasn't searched here."], "whole_molecule": {"held_by": "no bond or hydrogen bond, going by distances", "shortest_distances_Å": {"its Hf to an inhibitor's H": 3.23}, "height_of_its_Hf_above_the_undisturbed_layer's_highest_heavy_atom_Å": 2.9, "bader_charge_of_the_bound_molecule_e": 0.0, "binding_energy_eV": {"r²SCAN+rVV10": -0.34, "rev-vdW-DF2": -0.28, "optB88-vdW": -0.43, "HSE06-D3(BJ)": -0.45, "ωB97M-V": -0.4, "spread": "0.17 eV (50%)"}, "vibrations": "estimated", "desorption": {"log10_rate_constant_per_second": {"r²SCAN+rVV10": ["at once", "at once", "at once"], "rev-vdW-DF2": ["at once", "at once", "at once"], "optB88-vdW": [12.6, "at once", "at once"], "HSE06-D3(BJ)": [12.4, "at once", "at once"], "ωB97M-V": ["at once", "at once", "at once"]}}}, "fastest_reaction_by_r²SCAN+rVV10_at_250_C": {"equation": "O–[C₃H₉Si]* + HfCl₄ → O–HfCl₃* + [C₃H₉Si]Cl, where the inhibitor's group is in square brackets", "doubts": ["Its way in between the inhibitors wasn't followed all the way from the gas, and may have a higher point.", "Some of these results are doubtful; see the notes after them."], "sort": "an attack across the Si–O bond that anchors the inhibitor", "lengths_at_its_top_Å": {"Si–O, parting": 1.71, "Si–Cl, forming": 3.45, "Hf–O, forming": 3.35}, "reaction_energy_with_the_by_product_in_the_gas_eV": {"r²SCAN+rVV10": -0.55, "rev-vdW-DF2": -0.48, "optB88-vdW": -0.49, "HSE06-D3(BJ)": -0.65, "ωB97M-V": -0.57, "spread": "0.17 eV (31%)"}, "vibrations": "estimated", "log10_prefactor_per_second_at_250_C": 11.2, "notes_on_the_results": {"doubts": ["In the learned potential its products didn't keep the equation's bonds while they lay together on the surface, so only their energy apart is given.", "Other bonds changed too, or an inhibitor was pushed up, and the energies include that."]}}, "other_reactions": [{"equation": "O–H* + HfCl₄ → O–HfCl₃* + HCl", "doubts": ["Its way in between the inhibitors wasn't followed all the way from the gas, and may have a higher point.", "Some of these results are doubtful; see the notes after them."], "r²SCAN+rVV10": {"reaction_energy_with_the_by_product_in_the_gas_eV": 0.53}, "notes_on_the_results": {"doubts": ["Its saddle wasn't followed down to the reactants and the products.", "In the learned potential its products didn't keep the equation's bonds while they lay together on the surface, so only their energy apart is given.", "Other bonds changed too, or an inhibitor was pushed up, and the energies include that."]}}]}}, "precursor_on_a_layer_with_one_molecule_missing": {"Cu(111)": "It wasn't calculated, since this layer isn't shown to stay at any of these temperatures, by any of the methods.", "crystalline HfO₂": {"note": "These take the layer as given, though r²SCAN+rVV10 doesn't show it to stay at 250 or 350 °C.", "cell": "1.31 nm², with 162 atoms in the slab and its layer, 1×1 k-points and a cutoff of 540 eV", "not_searched": ["The clean face's reaction HfCl₄ → HfCl₃* + Cl* wasn't searched here."], "whole_molecule": {"held_by": "bonding of its Hf to the face's O, bonding of its Cl to the face's Hf and hydrogen bonding of its Cl to the face's H", "shortest_distances_Å": {"its Cl to the face's Hf": 2.59, "its Hf to the face's O": 2.07}, "height_of_its_Hf_above_the_undisturbed_layer's_highest_heavy_atom_Å": -1.7, "bader_charge_of_the_bound_molecule_e": -0.13, "binding_energy_eV": {"r²SCAN+rVV10": -2.54, "rev-vdW-DF2": -1.97, "optB88-vdW": -2.23, "HSE06-D3(BJ)": -2.81, "ωB97M-V": -2.75, "spread": "0.84 eV (33%)"}, "vibrations": "estimated", "desorption": {"log10_prefactor_per_second_at_250_C": 19.0, "log10_rate_constant_per_second": {"r²SCAN+rVV10": [-10.4, -4.8, -1.0], "rev-vdW-DF2": [-3.7, 0.6, 3.6], "optB88-vdW": [-6.8, -1.8, 1.5], "HSE06-D3(BJ)": [-13.7, -7.5, -3.2], "ωB97M-V": [-13.0, -6.9, -2.7], "spread": [10.0, 8.1, 6.8]}}}, "other_reactions": [{"equation": "O–[C₃H₉Si]* + HfCl₄ → O–HfCl₃* + [C₃H₉Si]Cl, where the inhibitor's group is in square brackets", "r²SCAN+rVV10": {"reaction_energy_with_the_by_product_in_the_gas_eV": -1.31}, "notes_on_the_results": {"doubts": ["The search met a form of the layer that lies 0.25 eV below the one that it was given, and its energies count from that."]}}], "notes_on_the_results": {"doubts": ["The search met a form of the layer that lies 0.25 eV below the one that it was given, and its energies count from that."]}}}, "comparison": {"about": "These are calculated steps on ideal slabs, and no forecast of whether or where a film grows, even where the methods agree. A rule that we built on such steps called 22 of 50 published cases of selective deposition rightly (44%), where always saying “no selectivity” gets 25. What follows comes from the same states as the rates above. The precursor's uptake is how often an empty site gains it for at least a second. Where the bound molecule stays that long, every collision is assumed to count, less any that a calculated saddle before that state turns back. Otherwise it's the collisions times the chance of its likeliest reaction that leaves its central atom there. It has a range where a product can fall back or carry that atom off, or where the whole molecule, if it ignored its neighbours, would fill most sites but leaves within a second, as the further step that uses that state up takes a second or no time. Where r²SCAN+rVV10 has a by-product leave within that second, its calculated exit is the further step, and gives no range. By our own criterion the inhibitor stays where a lone molecule takes the layer's form within 100 s at 100 Pa, and then can't return to the gas within a second. A form that loses an H to a metal, or an acidic one to a bare metallic nitride's N or a metal's adsorbed O (whose hop to the metal is assumed), stays instead unless it's over 0.2 eV uphill in free energy, with that H adsorbed or gone as H₂ at 0.1 Pa, and always where we lack the H's energy. The layer is then taken to be complete, unless heat removes one of its molecules, or takes one over the top of a scission on a metal (other than a β hydrogen's), within a second, which may only thin it, and the precursor then has no rate. Nor has it where a form that wouldn't last crosses such a top, or loses one of two fragments other than H, sooner than it returns to the gas. Otherwise, where no form stays the surface is taken to be clean, though a few molecules may still break there, and where only another form does, whose layer wasn't calculated, the precursor has no rate. A layer is full by our own cut-off on what a further molecule gains, and a missing molecule's site is as it was before the inhibitor came. Further bonds, cross-links and reactions of a molecule's leftover ligands are left out, and only a few sorts of loss were searched. A form that has given off a by-product is assumed not to return, though on a hydroxylated oxide it might, by taking a neighbouring OH's proton.", "the_inhibitor's_fate": {"Cu(111)": {"r²SCAN+rVV10": ["doesn't stay", "doesn't stay", "doesn't stay"], "rev-vdW-DF2": ["doesn't stay", "doesn't stay", "doesn't stay"], "optB88-vdW": ["doesn't stay", "doesn't stay", "doesn't stay"]}, "crystalline HfO₂": {"r²SCAN+rVV10": ["stays", "is thinned by heat", "is thinned by heat"], "rev-vdW-DF2": ["is thinned by heat", "is thinned by heat", "is thinned by heat"], "optB88-vdW": ["stays", "is thinned by heat", "is thinned by heat"], "HSE06-D3(BJ)": ["stays", "stays", "is thinned by heat"], "ωB97M-V": ["stays", "stays", "is thinned by heat"]}}, "log10_of_the_precursor's_uptake_on_Cu(111)_over_that_on_crystalline HfO₂": {"without the inhibitor": {"r²SCAN+rVV10": ["-3.0 to 0.0", "-5.5 to 0.0", "-7.2 to 0.0"], "rev-vdW-DF2": ["-8.8 to 0.0", "-10.2 to 0.0", "-11.1 to -0.1"], "optB88-vdW": ["-8.1 to 0.0", "-9.6 to 0.0", "-10.6 to 0.0"], "spread": [5.8, 4.7, 3.9]}}, "at_250_C": {"the inhibitor": "By r²SCAN+rVV10, on Cu(111) the inhibitor doesn't stay, and on crystalline HfO₂ it is thinned by heat. On crystalline HfO₂ heat removes a better-held molecule of the layer in very roughly 10^-1 s (C₃H₉OSi* + H* → C₃H₁₀OSi, +2.0 eV), but that uses up the acidic H, and so only thins it. What that leaves can differ from the calculated gap. By HSE06-D3(BJ) and ωB97M-V, on crystalline HfO₂ it stays.", "without the inhibitor": "By r²SCAN+rVV10, on Cu(111) the precursor is taken up by reacting (HfCl₄ → HfCl₃* + Cl*), at about 10^-1 s⁻¹, or at about 10^4 s⁻¹ if that product, which can fall back, is used up at once. On crystalline HfO₂ the precursor binds by 3.0 eV and stays, and is assumed to be taken up at every collision, which is an upper limit, as any barrier on its way in is left out. Its calculated uptake is left undecided between the two by all 3 methods."}}, "run_times": {"about": "Measured hours of all the calculations that this pair draws on, most of which other records share. A card is a GPU.", "programs": ["dft", "dft", "PET-MAD-S 1.6.0", "dft-python", "simple-dftd3 1.7"], "r²SCAN+rVV10": {"core_hours": 842.06}, "rev-vdW-DF2": {"core_hours": 76.68}, "optB88-vdW": {"core_hours": 73.56}, "HSE06-D3(BJ)": {"core_hours": 272.76, "card_hours": 0.01}, "ωB97M-V": {"core_hours": 910.28, "card_hours": 0.01}, "searches, and other runs": {"core_hours": 381.22, "card_hours": 0.26}}}